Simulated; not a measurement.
{"formula": "Zr2CrPd9", "space_group": "P4/mmm", "property": "orbital make-up of the electronic states", "method": {"name": "r²SCAN, with Löwdin's projections of the states", "program": "our DFT code", "known_error": "In our tests on 61 crystals, our DFT code and VASP agreed within 0.05 eV on a centre and 1 point on a share nine times in ten, but another choice of orbitals often changes a share by 10 to 60% of itself, and typically moves a centre by 0.1 eV, or by 0.3 for an early metal's d and 0.7 for a metal's p."}, "notes": ["Our DFT code projects the states on free atoms' orbitals, made orthogonal by Löwdin's method, and our own script averages over energy, so counts and shares are approximate.", "A shell's centre is the mean energy of the middle 80% of its filled states, over all its element's atoms, and its marks are the means around their 10% and 90% points. Its count includes its share of the bonds, so a formally empty shell has one too.", "Energies are from the Fermi level, and states are counted down to −12 eV, or −17 for Zr 4d and Cr 3d. A shell may have gaps between its marks, so its centre is a mean and needn't be a level. Weight in a distant band can pull a mark far out, and the centre too.", "Densities of states are of both spins, and are converged to about 5%, except beside narrow peaks and in dips. Those at the Fermi level are averaged over about 0.1 eV, so beside a steep edge they take in its tail.", "The rest of the states lies in shells that aren't named, such as most elements' outer s, or in no orbital, as between the atoms. Most metals' empty p shells aren't projected on, so their neighbours' counts and shares take in part of that weight.", "The remaining notes are on the crystal's structure and ground state.", "r²SCAN can give a metal moments that are too large, or that the real one lacks, and can choose the wrong order."], "caution": "The crystal's structure or ground state is in some doubt; see the notes after the results.", "values": {"filled_shells": {"Zr 4d": {"electrons_per_atom": 2.8, "centre_eV": -3.22, "lower_mark_eV": -5.2, "upper_mark_eV": -0.7}, "Cr 3d": {"electrons_per_atom": 4.8, "centre_eV": -1.54, "lower_mark_eV": -4.1, "upper_mark_eV": -0.2}, "Pd 4d": {"electrons_per_atom": 9.3, "centre_eV": -3.04, "lower_mark_eV": -4.8, "upper_mark_eV": -1.1}}, "states_at_the_fermi_level_per_eV_per_atom": 0.38, "mean_states_per_eV_per_atom_in_ranges_from_the_fermi_level": {"−1.5 to 0 eV": 0.99, "−0.3 to 0 eV": 0.63, "0 to 0.3 eV": 0.3, "0 to 1.5 eV": 0.32}, "shares_at_the_fermi_level_percent": {"Pd 4d": 30, "Cr 3d": 30, "Zr 4d": 15, "the rest": 25}, "states_at_the_fermi_level_per_eV_per_atom_of_its_element": {"Zr 4d": 0.34, "Cr 3d": 1.34, "Pd 4d": 0.15}}, "structure": {"cell": {"a": 3.977, "c": 11.87}, "sites": [["Zr", "2g", 0, 0, 0.3273], ["Cr", "1a", 0, 0, 0], ["Pd", "1c", 0.5, 0.5, 0], ["Pd", "2e", 0, 0.5, 0.5], ["Pd", "2h", 0.5, 0.5, 0.3331], ["Pd", "4i", 0, 0.5, 0.165]], "relaxed_in": "r²SCAN", "starting_structure": "a calculated one from the Alexandria database"}, "ground_state": {"method": "r²SCAN", "program": "our DFT code", "energy_above_hull_meV_per_atom": 0, "magnetic_order": "antiferromagnetic"}, "notes_on_the_results": {"notes": ["Within 1.5 eV of the Fermi level the density of states, per eV and atom and averaged over about 0.1 eV, is highest (1.35) at the upper end of that range. Within 1.5 eV of the Fermi level it is lowest (0.067) at +1.00 eV.", "The remaining notes are on the crystal's structure and ground state.", "A non-collinear magnetic order, of which none was calculated, is likely to be lower.", "In its magnetic order, a distortion shifts atoms by up to 0.02 Å, which is averaged out in the structure that is given."]}, "run_times": {"this_property": ["Our DFT code, r²SCAN single point with density of states (48 atoms, 75 k-points, 486-point k-mesh for the density of states, spin-polarised): 7.7 min on 16 vCPUs (AMD EPYC)."]}}